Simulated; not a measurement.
{"formula": "K2LiAlP2", "space_group": "Ibam", "property": "point defect", "of": {"defect": "C on P's site"}, "method": {"name": "DD-RSH-CAM supercell at one k-point, with the atoms held where r²SCAN left them after a search in PBEsol, and corrected for its size", "program": "VASP 6.6.1, with our DFT code for the band gap and the permittivities, and pydefect 0.10.1 for the correction", "known_error": "Four deep acceptors' levels were 0.4 to 1.2 eV deeper than measured."}, "notes": ["Charges from +1 to −1 were calculated, in a supercell of 60 atoms whose images lie 12.1 Å apart. There, at one mean-value k-point, away from Γ, VASP relaxed ten defect structures with PBEsol, and then, with r²SCAN, the best at each charge that the defect held. A relaxation stops, often at its first step in the second functional, once it is predicted to gain under 4 meV more in the first or 8 meV in the second, and that gain is counted. One that runs out of steps may have up to 50 meV left. The size correction (after Kumagai and Oba) uses a static permittivity of 8.3 to 11.1 by axis.", "VASP then ran DD-RSH-CAM on four of the defect's structures and on the perfect cell, with the atoms held. Those are the states that were stable in r²SCAN or might become so, and the hybrid hasn't tested any other charge. The valence-band top is the perfect cell's highest level, moved by r²SCAN's step from its k-point to the true top, and the gap of 3.1 eV is DD-RSH-CAM's by our DFT code. DD-RSH-CAM's share of exact exchange falls from 100% at short range to 19% at long range, which is the inverse of the crystal's electronic permittivity, and is half way between at 0.4 Å.", "Each charge's spin was chosen at a k-point that splits degenerate levels, and in PBEsol unless another came close there, so a higher one may be the true one. Only the nearest neighbours are listed, so longer bonds may be left out.", "The remaining notes are on the crystal's structure and ground state.", "The gap in r²SCAN is typically 20 to 30% too narrow, by our tests."], "values": {"host_band_gap_eV": 3.12, "stable_charges": [1, 0, -1], "transition_levels": [{"charges": "+1/0", "above_valence_band_eV": 0.49, "below_conduction_band_eV": 2.63}, {"charges": "0/-1", "above_valence_band_eV": 1.4, "below_conduction_band_eV": 1.72}]}, "structure": {"cell": {"a": 6.145, "b": 14.741, "c": 6.092}, "sites": [["K", "8j", 0.2265, 0.1741, 0], ["Li", "4a", 0, 0, 0.25], ["Al", "4b", 0.5, 0, 0.25], ["P", "8j", 0.2207, 0.4114, 0]], "relaxed_in": "r²SCAN", "starting_structure": "a calculated one from the Materials Project"}, "ground_state": {"method": "r²SCAN", "program": "our DFT code", "energy_above_hull_meV_per_atom": 0, "magnetic_order": "none"}, "notes_on_the_results": {"notes": ["As the Fermi level rises through the gap, the defect's charge goes from +1 to 0, then −1. (+1/0) lies 0.49 eV above the valence-band top and 2.63 eV below the conduction-band bottom. (0/−1) lies 1.40 eV above the valence-band top and 1.72 eV below the conduction-band bottom.", "Counting from the valence-band top, the study from r²SCAN's energies, in HSE06's gap of 2.6 eV, has (+1/0) at 0.23 eV; (0/−1) at 1.12 eV. That puts (+1/0) 2.41 eV and (0/−1) 1.53 eV below HSE06's conduction-band bottom.", "At a charge of −1, it has 2 Al at 1.98 Å, 2 Li at 2.25 Å and 4 K at 3.32 to 3.50 Å, where P had 2 Al at 2.42 Å, 2 Li at 2.64 Å and 4 K at 3.29 to 3.35 Å, and lies 0.4 Å off the site. At a charge of 0, with one unpaired electron and 69% of the atoms' spin on one C, it has 2 Al at 2.02 Å, 2 Li at 2.33 Å and 3 K at 3.37 to 3.47 Å, where P had 2 Al at 2.42 Å, 2 Li at 2.64 Å and 4 K at 3.29 to 3.35 Å (of which 1 K is now 3.59 Å away), and lies 0.5 Å off the site. At a charge of +1, with two unpaired electrons and 67% of the atoms' spin on one C, it has 2 Al at 2.03 Å, 2 Li at 2.42 Å and 1 K at 3.37 Å, where P had 2 Al at 2.42 Å, 2 Li at 2.64 Å and 4 K at 3.29 to 3.35 Å (of which 3 K are now 3.69 to 3.81 Å away), and lies 0.7 Å off the site."]}, "run_times": {"this_property": ["Our DFT code, r²SCAN DFPT permittivity and Born charges with their ground state (12 atoms, 64 k-points, further k-points of its own for the field's response): 10 s on 16 vCPUs (AMD EPYC).", "Our DFT code, RPA@r²SCAN dielectric matrix at one q-point with its ground state (12 atoms, 4 k-points, 1,151 empty bands, 150 eV screening cutoff): 56 s on 16 vCPUs (Intel Xeon).", "Our DFT code, DD-RSH-CAM single point (12 atoms, 32 k-points): 65 s on 16 vCPUs (Intel Xeon).", "Our DFT code, DD-RSH-CAM's screened stand-in single point with band energies (12 atoms, 32 k-points, bands at 8 k-points): 1.7 min on 16 vCPUs (Intel Xeon).", "Our DFT code, r²SCAN single point (12 atoms, 32 k-points): 4 s on 4 vCPUs (AMD EPYC).", "Our DFT code, HSE06 single point with band energies (12 atoms, 32 k-points, bands at 8 k-points): 2.7 min on 16 vCPUs (Intel Xeon).", "Our DFT code, r²SCAN single point with band energies (12 atoms, 64 k-points, bands at 4 k-points): 10 s on 4 vCPUs (Intel Xeon).", "Our DFT code, r²SCAN DFPT Γ-point phonons, permittivity and Born charges with their ground state (12 atoms, 64 k-points, further k-points of its own for the field's response): 33 s on 4 vCPUs (AMD EPYC).", "pydefect, finite-size charge corrections, 17 runs: 2 to 3 s each on 4 vCPUs (AMD EPYC), summing to 41 s.", "Its runs, timed or not, include those on the perfect crystal, and the semilocal search for the defect's structures."]}}